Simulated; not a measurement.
{"formula": "C4H14Ga2N2Se5", "space_group": "C2/c", "property": "spin–orbit splittings at the band edges", "method": {"name": "r²SCAN with spin–orbit coupling", "program": "dft", "known_error": "In our tests on 11 semiconductors with no atom heavier than tellurium, r²SCAN's split-off energies were typically 5% under the measured ones (in Carrier and Wei, arXiv:cond-mat/0403409), while its gaps are usually too narrow, and its spin splittings have had only one test against measurement (Sakano et al., arXiv:1205.3005)."}, "notes": ["The bands, and so the gap, were made self-consistent with spin–orbit coupling, with no atom moved.", "The crystal has an inversion, which with time reversal keeps every level twofold, so no band's spins are split.", "Coordinates of k are in the reciprocal axes of the conventional cell.", "The remaining notes are on the crystal's structure and ground state.", "The gap in r²SCAN+rVV10 is typically 20 to 30% too narrow, by our tests."], "structure": {"cell": {"a": 11.585, "b": 11.699, "c": 10.92, "beta": 109.26}, "sites": [["N", "8f", 0.2147, 0.0607, 0.1219], ["H", "8f", 0.0682, 0.0826, 0.9508], ["H", "8f", 0.131, 0.2602, 0.8837], ["H", "8f", 0.1414, 0.2755, 0.047], ["H", "8f", 0.1711, 0.0995, 0.1799], ["H", "8f", 0.2116, 0.0587, 0.9295], ["H", "8f", 0.1924, 0.4284, 0.8401], ["H", "8f", 0.1995, 0.0274, 0.6235], ["Ga", "8f", 0.1222, 0.2715, 0.4009], ["C", "8f", 0.1651, 0.1048, 0.9867], ["C", "8f", 0.183, 0.2328, 0.9824], ["Se", "4e", 0, 0.1335, 0.25], ["Se", "8f", 0.0125, 0.4521, 0.3628], ["Se", "8f", 0.1777, 0.2207, 0.6265]], "relaxed_in": "r²SCAN+rVV10", "starting_structure": "a measured one from the Crystallography Open Database"}, "values": {"r²SCAN_gap_without_the_coupling_eV": 1.99, "r²SCAN_gap_with_the_coupling_eV": 1.98, "valence_top_at": "near k = (0.48, 0, 0.17)", "conduction_bottom_at": "near k = (0.17, 0, 0)", "valence_spin_splitting_meV": 0, "valence_spin_splitting_coefficient_α_eV_Å": 0, "conduction_spin_splitting_meV": 0, "conduction_spin_splitting_coefficient_α_eV_Å": 0}, "ground_state": {"method": "r²SCAN+rVV10", "program": "dft", "energy_above_hull_meV_per_atom": 8, "magnetic_order": "none"}, "notes_on_the_results": {"notes": ["Without the coupling, neither edge is a threefold level that lies clear of the other bands, so no split-off energy is given."]}, "run_times": {"this_property": ["r²SCAN single point, 2 runs (54 atoms): 9 s (18 k-points) and 23 s (64 k-points) on 16 vCPUs (AMD EPYC).", "r²SCAN single point with band energies, 3 runs (54 atoms, 18 k-points): from 11 s (bands at 11 k-points) to 26 s (bands at 53 k-points) on 16 vCPUs (AMD EPYC), summing to 53 s.", "r²SCAN+SOC single point with band energies (54 atoms, 18 k-points, with a search for the band edges over many further k-points): 35 s on 16 vCPUs (AMD EPYC).", "Together these used 32 vCPU-minutes."]}}